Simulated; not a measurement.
{"formula": "BaGa2Se4", "space_group": "Cccm", "property": "dielectric response", "method": {"name": "r²SCAN perturbation theory for the field, and r²SCAN+rVV10 finite displacements for the vibrations, at 0 K", "program": "dft", "known_error": "In our tests against measurements, in r²SCAN, electronic permittivities of main-group and closed-shell compounds were typically 4% too high (65 crystals), and static ones under 20 were 4% off (85, mostly measured at room temperature)."}, "notes": ["The indices and the reflectance, at normal incidence, hold well below the gap and above the vibrations, and the polarisability is by Clausius and Mossotti's relation. A single permittivity is a mean over directions, and the single index and the reflectance follow from the mean electronic permittivity. The principal indices are listed lowest first, and the birefringence is their spread.", "Tensors have x along a and y in the plane of a and b, and a Born tensor is that of the atom at its site's listed position, with a row for each direction of the field. An element's sites are numbered in the structure's order.", "The listed frequencies are harmonic, at Γ and transverse, with each degenerate set given once. Stability away from Γ wasn't calculated.", "The remaining notes are on the crystal's structure and ground state.", "The gap in r²SCAN+rVV10 is typically 20 to 30% too narrow, by our tests."], "structure": {"cell": {"a": 6.269, "b": 11.282, "c": 11.337}, "sites": [["Ba", "4a", 0, 0, 0.25], ["Ga", "8l", 0.0007, 0.2576, 0], ["Se", "8k", 0.25, 0.25, 0.1629], ["Se", "8l", 0.2401, 0.9132, 0]], "relaxed_in": "r²SCAN+rVV10", "starting_structure": "a calculated one from the Materials Project"}, "values": {"static_permittivity": 9.07, "electronic_permittivity": 5.5, "ionic_permittivity": 3.57, "refractive_index": 2.35, "principal_refractive_indices": [2.256, 2.256, 2.515], "birefringence": 0.26, "reflectance_below_the_gap": 0.162, "electronic_polarisability_Å3_per_formula_unit": 28.7, "static_permittivity_tensor": [[10.9, 0, 0], [0, 8.34, 0], [0, 0, 8.01]], "electronic_permittivity_tensor": [[6.33, 0, 0], [0, 5.09, 0], [0, 0, 5.09]], "born_charges_e": [{"site": "Ba", "mean": 2.68, "tensor": [[1.97, 0, 0], [0, 3.01, 0], [0, 0, 3.05]]}, {"site": "Ga", "mean": 2.49, "tensor": [[3.63, -0.27, 0], [-0.01, 1.94, 0], [0, 0, 1.91]]}, {"site": "Se1", "mean": -1.92, "tensor": [[-2.31, -0.35, 0], [-0.33, -1.45, 0], [0, 0, -1.98]]}, {"site": "Se2", "mean": -1.92, "tensor": [[-2.3, 0.27, 0], [0.26, -2.0, 0], [0, 0, -1.45]]}], "infrared_active_frequencies_cm-1": [46, 46, 62, 85, 86, 127, 130, 135, 175, 179, 214, 215, 250, 253, 253], "permittivity_that_each_adds": [0.05, 0.0, 0.35, 0.38, 0.29, 0.04, 0.33, 0.4, 0.0, 0.02, 0.96, 0.07, 0.27, 0.15, 0.23], "other_optical_frequencies_cm-1": [33, 54, 62, 73, 82, 86, 93, 99, 107, 109, 119, 123, 132, 153, 154, 199, 199, 203, 208, 212, 214, 271, 290, 291], "highest_polar_longitudinal_frequency_cm-1": 279}, "ground_state": {"method": "r²SCAN+rVV10", "program": "dft", "energy_above_hull_meV_per_atom": 0, "magnetic_order": "none"}, "notes_on_the_results": {"notes": ["Of the 3.57 that the ions add to the mean permittivity, 0.96 comes from the vibration at 214 cm⁻¹ (kinetic energy 65% Ga and 35% Se), 0.40 from that at 135 cm⁻¹ (72% Se and 26% Ba) and 0.38 from that at 85 cm⁻¹ (56% Ba, 29% Se and 15% Ga). The lowest vibration that adds 0.1 or more is at 62 cm⁻¹ (64% Ba, 23% Se and 13% Ga), and adds 0.35. The polar vibrations' mean frequency, weighted by what each adds and taken over inverse squares, is 116 cm⁻¹. That leaves out those under 62 cm⁻¹, which together add only 0.05.", "The lowest optical vibration's kinetic energy is 71% Ba and 29% Se, and the highest one's 70% Ga and 30% Se.", "The structure's symmetry forbids piezoelectricity."]}, "run_times": {"this_property": ["r²SCAN+rVV10 finite-difference Γ-point phonons with their ground state (14 atoms, 48 k-points): 32 s on one H100 GPU.", "r²SCAN DFPT permittivity and Born charges with their ground state (14 atoms, 48 k-points, 256-point k-mesh for the field's response in a reduced basis): 4.5 min on 16 vCPUs (AMD EPYC).", "Together these used 72 vCPU-minutes and 32 s of an H100."]}}